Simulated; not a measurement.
{"formula": "MgAgAl2", "space_group": "Cmcm", "property": "optical response and colour of a metal", "method": {"name": "r²SCAN", "program": "dft", "known_error": "In our tests on 21 metals, its reflectance near 633 nm missed the measured one by 4 percentage points in the median, but by 19 to 28 in copper, TiN and AuAl₂, and in an earlier test by 38 in VN."}, "notes": ["The spectrum is that of independent particles, without local fields or spin–orbit coupling. The free electrons' damping isn't calculated, but taken as 0.1 eV. The transitions between bands are smeared by 0.1 eV, and their lifetimes, which would smooth peaks and dips, are left out.", "A reflectance is a flat surface's at normal incidence, and the colour is that of its mirror reflection in daylight. They and ε are means over polarisations. The film is free-standing and has that mean ε, and the sunlight is AM1.5G. The sphere is far smaller than the wavelength, and a value for a range is a mean over photon energy.", "r²SCAN puts the filled d bands of Ag too high, so any transitions from them begin too low, in a true metal by some tenths of an eV.", "The lowest plasmon is taken as the first energy at which ε₁ rises through zero with an ε₂ under 2, or under 5 if that zero is sharp. The strongest peak of energy loss can lie far higher. Over 8 eV ε₁ often grazes zero, so the plasmon can be many eV wide, and another zero could have counted. Its energy hasn't been tested against measurement."], "values": {"unscreened_plasma_energy_of_free_electrons_eV": 6.34, "least_unscreened_plasma_energy_over_polarisations_eV": 5.34, "polarisation_of_plasmon_and_onset": "along c", "lowest_plasmon_eV": 12.81, "interband_onset_eV": null, "reflectance_percent": {"450 nm": 72, "550 nm": 63, "633 nm": 64, "650 nm": 64}, "permittivity_at_633_nm": {"ε1": -6.3, "ε2": 32}, "interband_ε2": {"0.5 eV": 23, "0.75 eV": 32, "1 eV": 44, "1.25 eV": 29, "1.5 eV": 28, "2 eV": 30, "3 eV": 18, "5 eV": 2.3}, "plasmonic_quality_−ε1/ε2_at_633_nm": 0.2, "colour_CIELAB": {"L*": 84, "a*": 3, "b*": -6, "C*": 7}, "sunlight_absorbed_by_an_opaque_piece_percent": 31, "daylight_through_a_10_nm_film_percent": 13, "width_of_hyperbolic_range_eV": 0.0, "absorption_of_a_small_sphere_in_water_um2_per_um3": {"400 to 700 nm": 8.3, "700 to 1350 nm": 4.2}, "mean_interband_ε2_from_800_to_2500_nm": 33}, "structure": {"cell": {"a": 4.229, "b": 9.461, "c": 7.293}, "sites": [["Mg", "4c", 0, 0.0728, 0.25], ["Ag", "4c", 0, 0.7851, 0.25], ["Al", "8f", 0, 0.363, 0.0553]], "relaxed_in": "r²SCAN", "starting_structure": "a calculated one from the Alexandria database"}, "ground_state": {"method": "r²SCAN", "program": "dft", "energy_above_hull_meV_per_atom": 35, "magnetic_order": "none"}, "notes_on_the_results": {"notes": ["The free electrons' plasma energy is 6.34 eV (6.7 along a, 5.3 along b and 6.9 along c). The plasmon is given for light polarised along c, where the crystal conducts best. With the transitions between bands, the lowest plasmon lies at 12.81 eV, where that polarisation's ε₁ rises through zero and ε₂, with the free electrons' part, is 0.64.", "Up to 8 eV, the mean ε₂ of the transitions between bands has local peaks of 44 at 1.0 eV and 33 at 1.8 eV. For light polarised along c, the ε₂ of the transitions between bands is already over 1 at 0.3 eV, the lowest energy that is looked at, so no onset is given. A clear window, in which it stays under 1 just above the plasmon, is looked for only where the plasmon lies under 5 eV.", "At 633 nm, by axis, ε is −1.5 + 24i along a, −4.7 + 42i along b and −13 + 29i along c. Depending on the polarisation, it reflects 58% along a, 67% along b and 68% along c, a contrast of 11 points by the unrounded values.", "The absorption of a small sphere of it in water has no strong, clear peak between 0.5 and 5 eV, but rises to 104 μm² per μm³ by 5 eV. The sphere's plasmon needs ε₁ near −3.5 and a small ε₂.", "From 1.31 eV to 1.82 eV, ε₁ is negative for one polarisation and positive for another, and that is the widest of several such stretches. But to count as hyperbolic it has to be larger in size than ε₂ in both, and no such range is 0.05 eV wide. Within that stretch it comes nearest at 1.48 eV, where ε is −4.4 + 19i along a, 13 + 33i along b and −15 + 36i along c."]}, "run_times": {"this_property": ["r²SCAN single point with independent-particle optics (8 atoms, 400 k-points, 200-point k-mesh for the optics, 80 bands, k·p interpolation between the k-points): 34 s on 4 vCPUs (AMD EPYC)."]}}